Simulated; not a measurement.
{"series": "Core levels of the products of the adsorption of W(NtBu)2(NMe2)2 on the metals, nitrides and oxides that meet in selective deposition", "what_changes": "the surface", "about": "These values are gathered from the members' own records, and the series may have further members that aren't given here. A pair of members is compared in the methods that have both. The methods disagree on it if two put it in opposite orders, each by more than any stated margin, and it's otherwise too close to tell if one is within that margin. Signs are counted likewise. A percentage is null where the mean size is within the margin. Agreement between methods doesn't show that they're right.", "quantities": [{"quantity": "W 4f7/2 binding energy from the Fermi level, in eV", "methods_and_checks": ["Plane-wave PAW DFT in VASP 6.6.1, as the difference of total energies with and without a core hole, corrected on a surface for the hole's periodic images. Each functional takes the same structure, which r²SCAN+rVV10 in our DFT code relaxed, mostly from a learned potential's proposal. Each element's binding energies are tied to one measured line, so the functionals' agreement on their size shows little, and it's their changes between members that test them. The runs have a frozen core, and on our test molecules r²SCAN's 2p shifts of Al, Si, P and S were on average 6 to 7% larger than all-electron PySCF's, by up to 0.6 eV, and some metals' were off by as large a share or more. A small shift whose initial- and final-state parts nearly cancel can be off by a larger one. A member with unlike atoms of an element gives the sort that its note names. Unless the quantity names an element, that atom can be of another element from one member to the next, as the one that binds comes first. Outside metals each face has its own zero, its vacuum level, so a change of binding energy between faces includes that of their potentials, and spectra wouldn't show it as it stands. Members can differ in their site and coverage, and their own records have the known errors."], "members": [{"member": "bare Ru(0001)", "note": "4f7/2 of W in C10H24N3W, bonded to 3 N, and to Ru of the surface; its sort is unchecked against measurements", "r²SCAN": 32.09, "RPBE": 31.99, "PBEsol": 31.95}, {"member": "bare Mo(110)", "note": "4f7/2 of W in C10H24N3W, bonded to 3 N, and to Mo of the surface; its sort is unchecked against measurements", "r²SCAN": 31.94, "RPBE": 31.86, "PBEsol": 31.83}], "agreement": {"margin": 0.1, "all methods": {"on_each_member's_sign": {"agree": 2, "disagree": 0}, "on_each_pair's_order": {"agree": 1, "disagree": 0}}, "RPBE against r²SCAN": {"on_each_member's_sign": {"agree": 2, "disagree": 0}, "on_each_pair's_order": {"agree": 1, "disagree": 0}, "mean_difference": -0.09, "mean_absolute_difference_as_percent_of_the_mean_size": 0.3, "mean_absolute_difference_in_changes_between_members_as_percent_of_their_mean_size": 13.3}, "PBEsol against r²SCAN": {"on_each_member's_sign": {"agree": 2, "disagree": 0}, "on_each_pair's_order": {"agree": 1, "disagree": 0}, "mean_difference": -0.125, "mean_absolute_difference_as_percent_of_the_mean_size": 0.4, "mean_absolute_difference_in_changes_between_members_as_percent_of_their_mean_size": 20.0}}}, {"quantity": "shift from free W(NtBu)2(NMe2)2's W bonded to 4 N, in eV", "methods_and_checks": ["Plane-wave PAW DFT in VASP 6.6.1, as the difference of total energies with and without a core hole, corrected on a surface for the hole's periodic images. Each functional takes the same structure, which r²SCAN+rVV10 in our DFT code relaxed, mostly from a learned potential's proposal. Each element's binding energies are tied to one measured line, so the functionals' agreement on their size shows little, and it's their changes between members that test them. The runs have a frozen core, and on our test molecules r²SCAN's 2p shifts of Al, Si, P and S were on average 6 to 7% larger than all-electron PySCF's, by up to 0.6 eV, and some metals' were off by as large a share or more. A small shift whose initial- and final-state parts nearly cancel can be off by a larger one. A member with unlike atoms of an element gives the sort that its note names. Unless the quantity names an element, that atom can be of another element from one member to the next, as the one that binds comes first. Outside metals each face has its own zero, its vacuum level, so a change of binding energy between faces includes that of their potentials, and spectra wouldn't show it as it stands. Members can differ in their site and coverage, and their own records have the known errors."], "members": [{"member": "bare Ru(0001)", "note": "4f7/2 of W in C10H24N3W, bonded to 3 N, and to Ru of the surface; counted from free W(NtBu)2(NMe2)2's W bonded to 4 N; its sort is unchecked against measurements", "r²SCAN": -1.01, "RPBE": -1.0, "PBEsol": -0.74}, {"member": "bare Mo(110)", "note": "4f7/2 of W in C10H24N3W, bonded to 3 N, and to Mo of the surface; counted from free W(NtBu)2(NMe2)2's W bonded to 4 N; its sort is unchecked against measurements", "r²SCAN": -1.57, "RPBE": -1.55, "PBEsol": -1.29}, {"member": "hydroxylated monoclinic HfO₂(-111), with 2.3 terminal OH and 2.3 bridging OH per nm²", "note": "4f7/2 of W in C12H30N4W, bonded to 4 N, and to 2 O of the surface; counted from free W(NtBu)2(NMe2)2's W bonded to 4 N; its sort is unchecked against measurements", "r²SCAN": 0.39, "HSE06": 0.39, "PBEsol": 0.34}], "agreement": {"margin": 0.1, "all methods": {"on_each_member's_sign": {"agree": 3, "disagree": 0}, "on_each_pair's_order": {"agree": 3, "disagree": 0}}, "PBEsol against r²SCAN": {"on_each_member's_sign": {"agree": 3, "disagree": 0}, "on_each_pair's_order": {"agree": 3, "disagree": 0}, "mean_difference": 0.167, "mean_absolute_difference_as_percent_of_the_mean_size": 20.2, "mean_absolute_difference_in_changes_between_members_as_percent_of_their_mean_size": 16.8}, "RPBE against r²SCAN": {"on_each_member's_sign": {"agree": 2, "disagree": 0}, "on_each_pair's_order": {"agree": 1, "disagree": 0}, "mean_difference": 0.015, "mean_absolute_difference_as_percent_of_the_mean_size": 1.2, "mean_absolute_difference_in_changes_between_members_as_percent_of_their_mean_size": 1.8}}}, {"quantity": "N 1s binding energy from the Fermi level, in eV", "methods_and_checks": ["Plane-wave PAW DFT in VASP 6.6.1, as the difference of total energies with and without a core hole, corrected on a surface for the hole's periodic images. Each functional takes the same structure, which r²SCAN+rVV10 in our DFT code relaxed, mostly from a learned potential's proposal. Each element's binding energies are tied to one measured line, so the functionals' agreement on their size shows little, and it's their changes between members that test them. The runs have a frozen core, and on our test molecules r²SCAN's 2p shifts of Al, Si, P and S were on average 6 to 7% larger than all-electron PySCF's, by up to 0.6 eV, and some metals' were off by as large a share or more. A small shift whose initial- and final-state parts nearly cancel can be off by a larger one. A member with unlike atoms of an element gives the sort that its note names. Unless the quantity names an element, that atom can be of another element from one member to the next, as the one that binds comes first. Outside metals each face has its own zero, its vacuum level, so a change of binding energy between faces includes that of their potentials, and spectra wouldn't show it as it stands. Members can differ in their site and coverage, and their own records have the known errors."], "members": [{"member": "bare Ru(0001)", "note": "1s of N in C2H6N, bonded to 2 C, and to Ru of the surface; its sort is unchecked against measurements", "r²SCAN": 397.43, "RPBE": 397.47, "PBEsol": 397.65}, {"member": "bare Mo(110)", "note": "1s of N in C2H6N, bonded to 2 C, and to 2 Mo of the surface; its sort is unchecked against measurements", "r²SCAN": 398.48, "RPBE": 398.53, "PBEsol": 398.69}], "agreement": {"margin": 0.1, "all methods": {"on_each_member's_sign": {"agree": 2, "disagree": 0}, "on_each_pair's_order": {"agree": 1, "disagree": 0}}, "RPBE against r²SCAN": {"on_each_member's_sign": {"agree": 2, "disagree": 0}, "on_each_pair's_order": {"agree": 1, "disagree": 0}, "mean_difference": 0.045, "mean_absolute_difference_as_percent_of_the_mean_size": 0.0, "mean_absolute_difference_in_changes_between_members_as_percent_of_their_mean_size": 1.0}, "PBEsol against r²SCAN": {"on_each_member's_sign": {"agree": 2, "disagree": 0}, "on_each_pair's_order": {"agree": 1, "disagree": 0}, "mean_difference": 0.215, "mean_absolute_difference_as_percent_of_the_mean_size": 0.1, "mean_absolute_difference_in_changes_between_members_as_percent_of_their_mean_size": 1.0}}}, {"quantity": "shift from free W(NtBu)2(NMe2)2's N bonded to 2 C and W, in eV", "methods_and_checks": ["Plane-wave PAW DFT in VASP 6.6.1, as the difference of total energies with and without a core hole, corrected on a surface for the hole's periodic images. Each functional takes the same structure, which r²SCAN+rVV10 in our DFT code relaxed, mostly from a learned potential's proposal. Each element's binding energies are tied to one measured line, so the functionals' agreement on their size shows little, and it's their changes between members that test them. The runs have a frozen core, and on our test molecules r²SCAN's 2p shifts of Al, Si, P and S were on average 6 to 7% larger than all-electron PySCF's, by up to 0.6 eV, and some metals' were off by as large a share or more. A small shift whose initial- and final-state parts nearly cancel can be off by a larger one. A member with unlike atoms of an element gives the sort that its note names. Unless the quantity names an element, that atom can be of another element from one member to the next, as the one that binds comes first. Outside metals each face has its own zero, its vacuum level, so a change of binding energy between faces includes that of their potentials, and spectra wouldn't show it as it stands. Members can differ in their site and coverage, and their own records have the known errors."], "members": [{"member": "bare Ru(0001)", "note": "1s of N in C2H6N, bonded to 2 C, and to Ru of the surface; counted from free W(NtBu)2(NMe2)2's N bonded to 2 C and W; its sort is unchecked against measurements", "r²SCAN": -0.85, "RPBE": -0.92, "PBEsol": -0.68}, {"member": "bare Mo(110)", "note": "1s of N in C2H6N, bonded to 2 C, and to 2 Mo of the surface; counted from free W(NtBu)2(NMe2)2's N bonded to 2 C and W; its sort is unchecked against measurements", "r²SCAN": -0.21, "RPBE": -0.29, "PBEsol": -0.07}, {"member": "hydroxylated monoclinic HfO₂(-111), with 2.3 terminal OH and 2.3 bridging OH per nm²", "note": "1s of N in C12H30N4W, bonded to 2 C and W, and to Hf of the surface; the mean of 1 at -0.34 and 1 at 0.04 in r²SCAN; counted from free W(NtBu)2(NMe2)2's N bonded to 2 C and W; its sort is unchecked against measurements", "r²SCAN": -0.15, "HSE06": -0.12, "PBEsol": -0.16}], "agreement": {"margin": 0.1, "all methods": {"on_each_member's_sign": {"agree": 2, "disagree": 0, "too_close_to_tell": 1}, "on_each_pair's_order": {"agree": 2, "disagree": 0, "too_close_to_tell": 1}}, "PBEsol against r²SCAN": {"on_each_member's_sign": {"agree": 2, "disagree": 0, "too_close_to_tell": 1}, "on_each_pair's_order": {"agree": 2, "disagree": 0, "too_close_to_tell": 1}, "mean_difference": 0.1, "mean_absolute_difference_as_percent_of_the_mean_size": 26.4, "mean_absolute_difference_in_changes_between_members_as_percent_of_their_mean_size": 25.7}, "RPBE against r²SCAN": {"on_each_member's_sign": {"agree": 2, "disagree": 0}, "on_each_pair's_order": {"agree": 1, "disagree": 0}, "mean_difference": -0.075, "mean_absolute_difference_as_percent_of_the_mean_size": 14.2, "mean_absolute_difference_in_changes_between_members_as_percent_of_their_mean_size": 1.6}}}, {"quantity": "C 1s binding energy from the Fermi level, in eV", "methods_and_checks": ["Plane-wave PAW DFT in VASP 6.6.1, as the difference of total energies with and without a core hole, corrected on a surface for the hole's periodic images. Each functional takes the same structure, which r²SCAN+rVV10 in our DFT code relaxed, mostly from a learned potential's proposal. Each element's binding energies are tied to one measured line, so the functionals' agreement on their size shows little, and it's their changes between members that test them. The runs have a frozen core, and on our test molecules r²SCAN's 2p shifts of Al, Si, P and S were on average 6 to 7% larger than all-electron PySCF's, by up to 0.6 eV, and some metals' were off by as large a share or more. A small shift whose initial- and final-state parts nearly cancel can be off by a larger one. A member with unlike atoms of an element gives the sort that its note names. Unless the quantity names an element, that atom can be of another element from one member to the next, as the one that binds comes first. Outside metals each face has its own zero, its vacuum level, so a change of binding energy between faces includes that of their potentials, and spectra wouldn't show it as it stands. Members can differ in their site and coverage, and their own records have the known errors."], "members": [{"member": "bare Ru(0001)", "note": "1s of C in C2H6N, bonded to 3 H and N; its sort is unchecked against measurements", "r²SCAN": 285.05, "RPBE": 285.0, "PBEsol": 284.98}, {"member": "bare Mo(110)", "note": "1s of C in C2H6N, bonded to 3 H and N; its sort is unchecked against measurements", "r²SCAN": 285.49, "RPBE": 285.44, "PBEsol": 285.39}], "agreement": {"margin": 0.1, "all methods": {"on_each_member's_sign": {"agree": 2, "disagree": 0}, "on_each_pair's_order": {"agree": 1, "disagree": 0}}, "RPBE against r²SCAN": {"on_each_member's_sign": {"agree": 2, "disagree": 0}, "on_each_pair's_order": {"agree": 1, "disagree": 0}, "mean_difference": -0.05, "mean_absolute_difference_as_percent_of_the_mean_size": 0.0, "mean_absolute_difference_in_changes_between_members_as_percent_of_their_mean_size": 0.0}, "PBEsol against r²SCAN": {"on_each_member's_sign": {"agree": 2, "disagree": 0}, "on_each_pair's_order": {"agree": 1, "disagree": 0}, "mean_difference": -0.085, "mean_absolute_difference_as_percent_of_the_mean_size": 0.0, "mean_absolute_difference_in_changes_between_members_as_percent_of_their_mean_size": 6.8}}}, {"quantity": "shift from free W(NtBu)2(NMe2)2's C bonded to 3 H and N, in eV", "methods_and_checks": ["Plane-wave PAW DFT in VASP 6.6.1, as the difference of total energies with and without a core hole, corrected on a surface for the hole's periodic images. Each functional takes the same structure, which r²SCAN+rVV10 in our DFT code relaxed, mostly from a learned potential's proposal. Each element's binding energies are tied to one measured line, so the functionals' agreement on their size shows little, and it's their changes between members that test them. The runs have a frozen core, and on our test molecules r²SCAN's 2p shifts of Al, Si, P and S were on average 6 to 7% larger than all-electron PySCF's, by up to 0.6 eV, and some metals' were off by as large a share or more. A small shift whose initial- and final-state parts nearly cancel can be off by a larger one. A member with unlike atoms of an element gives the sort that its note names. Unless the quantity names an element, that atom can be of another element from one member to the next, as the one that binds comes first. Outside metals each face has its own zero, its vacuum level, so a change of binding energy between faces includes that of their potentials, and spectra wouldn't show it as it stands. Members can differ in their site and coverage, and their own records have the known errors."], "members": [{"member": "bare Ru(0001)", "note": "1s of C in C2H6N, bonded to 3 H and N; counted from free W(NtBu)2(NMe2)2's C bonded to 3 H and N; its sort is unchecked against measurements", "r²SCAN": -0.77, "RPBE": -0.91, "PBEsol": -0.68}, {"member": "bare Mo(110)", "note": "1s of C in C2H6N, bonded to 3 H and N; counted from free W(NtBu)2(NMe2)2's C bonded to 3 H and N; its sort is unchecked against measurements", "r²SCAN": -0.74, "RPBE": -0.89, "PBEsol": -0.7}, {"member": "hydroxylated monoclinic HfO₂(-111), with 2.3 terminal OH and 2.3 bridging OH per nm²", "note": "1s of C in C12H30N4W, bonded to 3 H and N; the mean of 1 at -1.26 and 3 at -0.71 in r²SCAN; counted from free W(NtBu)2(NMe2)2's C bonded to 3 H and N; its sort is unchecked against measurements", "r²SCAN": -0.85, "HSE06": -0.83, "PBEsol": -0.86}], "agreement": {"margin": 0.1, "all methods": {"on_each_member's_sign": {"agree": 3, "disagree": 0}, "on_each_pair's_order": {"agree": 1, "disagree": 0, "too_close_to_tell": 2}}, "PBEsol against r²SCAN": {"on_each_member's_sign": {"agree": 3, "disagree": 0}, "on_each_pair's_order": {"agree": 1, "disagree": 0, "too_close_to_tell": 2}, "mean_difference": 0.04, "mean_absolute_difference_as_percent_of_the_mean_size": 5.9, "mean_absolute_difference_in_changes_between_members_as_percent_of_their_mean_size": null}, "RPBE against r²SCAN": {"on_each_member's_sign": {"agree": 2, "disagree": 0}, "on_each_pair's_order": {"agree": 0, "disagree": 0, "too_close_to_tell": 1}, "mean_difference": -0.145, "mean_absolute_difference_as_percent_of_the_mean_size": 19.2, "mean_absolute_difference_in_changes_between_members_as_percent_of_their_mean_size": null}}}, {"quantity": "shift from free W(NtBu)2(NMe2)2's N bonded to C and W, in eV", "methods_and_checks": ["Plane-wave PAW DFT in VASP 6.6.1, as the difference of total energies with and without a core hole, corrected on a surface for the hole's periodic images. Each functional takes the same structure, which r²SCAN+rVV10 in our DFT code relaxed, mostly from a learned potential's proposal. Each element's binding energies are tied to one measured line, so the functionals' agreement on their size shows little, and it's their changes between members that test them. The runs have a frozen core, and on our test molecules r²SCAN's 2p shifts of Al, Si, P and S were on average 6 to 7% larger than all-electron PySCF's, by up to 0.6 eV, and some metals' were off by as large a share or more. A small shift whose initial- and final-state parts nearly cancel can be off by a larger one. A member with unlike atoms of an element gives the sort that its note names. Unless the quantity names an element, that atom can be of another element from one member to the next, as the one that binds comes first. Outside metals each face has its own zero, its vacuum level, so a change of binding energy between faces includes that of their potentials, and spectra wouldn't show it as it stands. Members can differ in their site and coverage, and their own records have the known errors."], "members": [{"member": "bare Ru(0001)", "note": "1s of N in C10H24N3W, bonded to C and W, and to Ru of the surface; counted from free W(NtBu)2(NMe2)2's N bonded to C and W; its sort is unchecked against measurements", "r²SCAN": -0.04, "RPBE": -0.05, "PBEsol": 0.15}, {"member": "bare Mo(110)", "note": "1s of N in C10H24N3W, bonded to C and W, and to 2 Mo of the surface; counted from free W(NtBu)2(NMe2)2's N bonded to C and W; its sort is unchecked against measurements", "r²SCAN": 0.21, "RPBE": 0.17, "PBEsol": 0.36}, {"member": "hydroxylated monoclinic HfO₂(-111), with 2.3 terminal OH and 2.3 bridging OH per nm²", "note": "1s of N in C12H30N4W, bonded to C and W, and to Hf of the surface; counted from free W(NtBu)2(NMe2)2's N bonded to C and W; its sort is unchecked against measurements", "r²SCAN": -0.31, "HSE06": -0.27, "PBEsol": -0.31}], "agreement": {"margin": 0.1, "all methods": {"on_each_member's_sign": {"agree": 2, "disagree": 0, "too_close_to_tell": 1}, "on_each_pair's_order": {"agree": 3, "disagree": 0}}, "PBEsol against r²SCAN": {"on_each_member's_sign": {"agree": 2, "disagree": 0, "too_close_to_tell": 1}, "on_each_pair's_order": {"agree": 3, "disagree": 0}, "mean_difference": 0.113, "mean_absolute_difference_as_percent_of_the_mean_size": 60.7, "mean_absolute_difference_in_changes_between_members_as_percent_of_their_mean_size": 36.5}, "RPBE against r²SCAN": {"on_each_member's_sign": {"agree": 1, "disagree": 0, "too_close_to_tell": 1}, "on_each_pair's_order": {"agree": 1, "disagree": 0}, "mean_difference": -0.025, "mean_absolute_difference_as_percent_of_the_mean_size": 20.0, "mean_absolute_difference_in_changes_between_members_as_percent_of_their_mean_size": 12.0}}}, {"quantity": "shift from free W(NtBu)2(NMe2)2's C bonded to N and 3 C, in eV", "methods_and_checks": ["Plane-wave PAW DFT in VASP 6.6.1, as the difference of total energies with and without a core hole, corrected on a surface for the hole's periodic images. Each functional takes the same structure, which r²SCAN+rVV10 in our DFT code relaxed, mostly from a learned potential's proposal. Each element's binding energies are tied to one measured line, so the functionals' agreement on their size shows little, and it's their changes between members that test them. The runs have a frozen core, and on our test molecules r²SCAN's 2p shifts of Al, Si, P and S were on average 6 to 7% larger than all-electron PySCF's, by up to 0.6 eV, and some metals' were off by as large a share or more. A small shift whose initial- and final-state parts nearly cancel can be off by a larger one. A member with unlike atoms of an element gives the sort that its note names. Unless the quantity names an element, that atom can be of another element from one member to the next, as the one that binds comes first. Outside metals each face has its own zero, its vacuum level, so a change of binding energy between faces includes that of their potentials, and spectra wouldn't show it as it stands. Members can differ in their site and coverage, and their own records have the known errors."], "members": [{"member": "bare Ru(0001)", "note": "1s of C in C10H24N3W, bonded to N and 3 C; counted from free W(NtBu)2(NMe2)2's C bonded to N and 3 C; its sort is unchecked against measurements", "r²SCAN": -0.03, "RPBE": -0.16, "PBEsol": 0.02}, {"member": "bare Mo(110)", "note": "1s of C in C10H24N3W, bonded to N and 3 C; counted from free W(NtBu)2(NMe2)2's C bonded to N and 3 C; its sort is unchecked against measurements", "r²SCAN": -0.21, "RPBE": -0.36, "PBEsol": -0.19}, {"member": "hydroxylated monoclinic HfO₂(-111), with 2.3 terminal OH and 2.3 bridging OH per nm²", "note": "1s of C in C12H30N4W, bonded to N and 3 C; the mean of 1 at -0.43 and 1 at 0.34 in r²SCAN; counted from free W(NtBu)2(NMe2)2's C bonded to N and 3 C; its sort is unchecked against measurements", "r²SCAN": -0.05, "HSE06": -0.04, "PBEsol": -0.09}], "agreement": {"margin": 0.1, "all methods": {"on_each_member's_sign": {"agree": 1, "disagree": 0, "too_close_to_tell": 2}, "on_each_pair's_order": {"agree": 1, "disagree": 0, "too_close_to_tell": 2}}, "PBEsol against r²SCAN": {"on_each_member's_sign": {"agree": 1, "disagree": 0, "too_close_to_tell": 2}, "on_each_pair's_order": {"agree": 1, "disagree": 0, "too_close_to_tell": 2}, "mean_difference": 0.01, "mean_absolute_difference_as_percent_of_the_mean_size": null, "mean_absolute_difference_in_changes_between_members_as_percent_of_their_mean_size": 50.0}, "RPBE against r²SCAN": {"on_each_member's_sign": {"agree": 1, "disagree": 0, "too_close_to_tell": 1}, "on_each_pair's_order": {"agree": 1, "disagree": 0}, "mean_difference": -0.14, "mean_absolute_difference_as_percent_of_the_mean_size": 116.7, "mean_absolute_difference_in_changes_between_members_as_percent_of_their_mean_size": 11.1}}}, {"quantity": "shift from free W(NtBu)2(NMe2)2's C bonded to 3 H and C, in eV", "methods_and_checks": ["Plane-wave PAW DFT in VASP 6.6.1, as the difference of total energies with and without a core hole, corrected on a surface for the hole's periodic images. Each functional takes the same structure, which r²SCAN+rVV10 in our DFT code relaxed, mostly from a learned potential's proposal. Each element's binding energies are tied to one measured line, so the functionals' agreement on their size shows little, and it's their changes between members that test them. The runs have a frozen core, and on our test molecules r²SCAN's 2p shifts of Al, Si, P and S were on average 6 to 7% larger than all-electron PySCF's, by up to 0.6 eV, and some metals' were off by as large a share or more. A small shift whose initial- and final-state parts nearly cancel can be off by a larger one. A member with unlike atoms of an element gives the sort that its note names. Unless the quantity names an element, that atom can be of another element from one member to the next, as the one that binds comes first. Outside metals each face has its own zero, its vacuum level, so a change of binding energy between faces includes that of their potentials, and spectra wouldn't show it as it stands. Members can differ in their site and coverage, and their own records have the known errors."], "members": [{"member": "bare Ru(0001)", "note": "1s of C in C10H24N3W, bonded to 3 H and C; counted from free W(NtBu)2(NMe2)2's C bonded to 3 H and C; its own record has a doubt; its sort is unchecked against measurements", "r²SCAN": 0.26, "RPBE": 0.12, "PBEsol": 0.29}, {"member": "bare Mo(110)", "note": "1s of C in C10H24N3W, bonded to 3 H and C; counted from free W(NtBu)2(NMe2)2's C bonded to 3 H and C; its own record has a doubt; its sort is unchecked against measurements. With a hole in every cell the work function is under 2 eV, so the species probably draws too many electrons.", "r²SCAN": 0.21, "RPBE": 0.04, "PBEsol": 0.21}, {"member": "hydroxylated monoclinic HfO₂(-111), with 2.3 terminal OH and 2.3 bridging OH per nm²", "note": "1s of C in C12H30N4W, bonded to 3 H and C; the mean of 3 at -0.55 and 3 at 0.21 in r²SCAN; counted from free W(NtBu)2(NMe2)2's C bonded to 3 H and C; its sort is unchecked against measurements", "r²SCAN": -0.17, "HSE06": -0.16, "PBEsol": -0.21}], "agreement": {"margin": 0.1, "all methods": {"on_each_member's_sign": {"agree": 2, "disagree": 0, "too_close_to_tell": 1}, "on_each_pair's_order": {"agree": 2, "disagree": 0, "too_close_to_tell": 1}}, "PBEsol against r²SCAN": {"on_each_member's_sign": {"agree": 3, "disagree": 0}, "on_each_pair's_order": {"agree": 2, "disagree": 0, "too_close_to_tell": 1}, "mean_difference": -0.00333, "mean_absolute_difference_as_percent_of_the_mean_size": 10.9, "mean_absolute_difference_in_changes_between_members_as_percent_of_their_mean_size": 16.3}, "RPBE against r²SCAN": {"on_each_member's_sign": {"agree": 1, "disagree": 0, "too_close_to_tell": 1}, "on_each_pair's_order": {"agree": 0, "disagree": 0, "too_close_to_tell": 1}, "mean_difference": -0.155, "mean_absolute_difference_as_percent_of_the_mean_size": 66.0, "mean_absolute_difference_in_changes_between_members_as_percent_of_their_mean_size": null}}}, {"quantity": "shift from the substrate's own line, of a surface atom that the species has changed, in eV", "methods_and_checks": ["Plane-wave PAW DFT in VASP 6.6.1, as the difference of total energies with and without a core hole, corrected on a surface for the hole's periodic images. Each functional takes the same structure, which r²SCAN+rVV10 in our DFT code relaxed, mostly from a learned potential's proposal. Each element's binding energies are tied to one measured line, so the functionals' agreement on their size shows little, and it's their changes between members that test them. The runs have a frozen core, and on our test molecules r²SCAN's 2p shifts of Al, Si, P and S were on average 6 to 7% larger than all-electron PySCF's, by up to 0.6 eV, and some metals' were off by as large a share or more. A small shift whose initial- and final-state parts nearly cancel can be off by a larger one. A member with unlike atoms of an element gives the sort that its note names. Unless the quantity names an element, that atom can be of another element from one member to the next, as the one that binds comes first. Outside metals each face has its own zero, its vacuum level, so a change of binding energy between faces includes that of their potentials, and spectra wouldn't show it as it stands. Members can differ in their site and coverage, and their own records have the known errors."], "members": [{"member": "bare Ru(0001)", "note": "3d5/2 of surface Ru bonded to 9 Ru, and to N of the species; its sort is unchecked against measurements", "r²SCAN": -0.13, "RPBE": -0.13, "PBEsol": -0.11}, {"member": "bare Mo(110)", "note": "3d5/2 of surface Mo bonded to 10 Mo, and to N of the species; its sort is unchecked against measurements", "r²SCAN": -0.04, "RPBE": -0.06, "PBEsol": -0.06}, {"member": "hydroxylated monoclinic HfO₂(-111), with 2.3 terminal OH and 2.3 bridging OH per nm²", "note": "4f7/2 of surface Hf bonded to 6 O, and to N of the species; its sort is unchecked against measurements", "r²SCAN": 0.05, "HSE06": 0.07, "PBEsol": 0.05}], "agreement": {"margin": 0.1, "all methods": {"on_each_member's_sign": {"agree": 1, "disagree": 0, "too_close_to_tell": 2}, "on_each_pair's_order": {"agree": 1, "disagree": 0, "too_close_to_tell": 2}}, "PBEsol against r²SCAN": {"on_each_member's_sign": {"agree": 1, "disagree": 0, "too_close_to_tell": 2}, "on_each_pair's_order": {"agree": 1, "disagree": 0, "too_close_to_tell": 2}, "mean_difference": 0.0, "mean_absolute_difference_as_percent_of_the_mean_size": null, "mean_absolute_difference_in_changes_between_members_as_percent_of_their_mean_size": 22.2}, "RPBE against r²SCAN": {"on_each_member's_sign": {"agree": 1, "disagree": 0, "too_close_to_tell": 1}, "on_each_pair's_order": {"agree": 0, "disagree": 0, "too_close_to_tell": 1}, "mean_difference": -0.01, "mean_absolute_difference_as_percent_of_the_mean_size": null, "mean_absolute_difference_in_changes_between_members_as_percent_of_their_mean_size": null}}}]}